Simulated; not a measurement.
{"material": "K₀.₅Ag₀.₅TaO₃/LaAl₀.₅In₀.₅O₃ on PbHf₀.₇₅Ti₀.₂₅O₃(001)", "family": "junctions of perovskite oxides", "design": {"substrate": "PbHf0.75Ti0.25O3", "face": "001", "first": "K0.5Ag0.5TaO3", "second": "LaAl0.5In0.5O3"}, "junction": "K₀.₅Ag₀.₅TaO₃/LaAl₀.₅In₀.₅O₃ on PbHf₀.₇₅Ti₀.₂₅O₃(001)", "structure": "perovskite", "substrate": "PbHf₀.₇₅Ti₀.₂₅O₃", "face": "(001)", "method": {"program": "dft", "version": "0.2.0 for most permittivities and relaxations of superlattices", "settings": "PAW at 520 eV. Each layer is relaxed in r²SCAN as a strained bulk crystal. Its band edges are those of a dielectric-dependent hybrid, which is PBE0 with its share of exact exchange set once to the inverse of the layer's electronic permittivity in r²SCAN. r²SCAN adds the shifts from a finer k-mesh and from spin–orbit coupling. The potentials at the atoms of an r²SCAN superlattice line up the two layers, whose middles are held while the interfaces relax, and the barriers are the mean of its two interfaces'."}, "check_against_measurements": {"summary": "The barrier for holes was compared with five measured junctions (Schafranek et al., 2011; Treske et al., 2015; Baniecki et al., 2017; Kim et al., 2019; Hoffmann et al., 2026), which are too few for a verdict. Two of the five are photoemission values that their authors think 0.3 and 0.4 eV too small, and two more junctions were left out since laboratories disagree. Its mean error was 0.58 eV in a value, more than the measured values' mean size of 0.34 eV, and 0.43 eV in a change between two junctions, which beats predicting no change (0.73 eV) only through one of the five. Two barriers calculated as 1.1 eV were measured as 0.16 and 0.30 eV, and one calculated as −0.54 eV as 0.15 eV. HSE06, which hadn't been chosen beforehand, did better on the same five, with 0.37 eV in a value and 0.16 eV in a change. The barrier for electrons did worse than predicting no change, with a mean error of 1.2 eV on six junctions, whose values were derived from valence offsets and gaps, or from tunnelling fits that their authors call underestimates (Kim et al., 2017 and 2019; Cho et al., 2021). Alloys and the gaps are unchecked.", "properties": {"barrier for holes": {"bar": "missed, with too few cases, an error in a change of 0.43 eV, against a bar of 0.35 and 0.73 for predicting no change, and an error in a value of 0.58 eV, against a bar of 0.17", "least_change_taken_as_resolved": "0.75 eV"}}, "failed": {"barrier for electrons": "an error in a change of 0.83 eV, against a bar of 0.13 and 0.27 for predicting no change"}}, "warnings": "An alloy is one small ordered cell, the interfaces are undoped, and the atoms don't vibrate. Whether a layer could be grown, or would relax its strain, separate or take another structure, is untested. Each bulk layer keeps a centre of inversion, so a ferroelectric is calculated unpolarised. The superlattice's free planes can polarise. In five junctions with a titanate, barring their moves in the plane changed the r²SCAN line-up by up to 0.05 eV. Relaxed in the DFT code's r²SCAN, eleven alloys' lattice constants lay from 0.1% below to 0.8% above the interpolated ones, so an alloy's strains can be out by that much. Two B cations in equal amounts are in rock-salt order, whose gap may be far from a random alloy's. The layers share an AO plane at one interface and a BO₂ plane at the other, and the barriers are the mean of the two. Those planes leave no charge even where the cations' valences differ, so any electron gas is left out.", "definitions": "The barrier for electrons is the second layer's conduction edge less the first's, and that for holes is the first's valence edge less the second's. Of the four methods, the last is the result, and the only one that the check against measurements speaks of. The substrate only sets the lattice in the plane. Strain is positive under tension, against a lattice that in an alloy is interpolated linearly between calculated ones.", "barriers_from_the_first_layer_into_the_second_eV": {"r²SCAN": {"electrons": 1.945, "holes": 0.011}, "HSE06": {"electrons": 1.863, "holes": 0.073}, "dielectric-dependent hybrid": {"electrons": 1.948, "holes": 0.308}, "that hybrid with spin–orbit coupling": {"electrons": 2.097, "holes": 0.307}}, "calculated_alignment": "straddling (type I)", "layers": [{"material": "K₀.₅Ag₀.₅TaO₃", "is_an_ordered_model_of_an_alloy": true, "strains_along_the_cell_vectors_in_the_plane_percent": [2.73, 2.73], "principal_strains_in_the_plane_percent": [2.73, 2.73], "strain_along_the_growth_percent": -0.51, "mean_bonds_A": {"Ta–O": 2.012}, "mean_B_O_B_angles_degrees": {"in the plane": 179.9, "across the plane": 179.8}, "electronic_permittivity_r2scan": 5.38, "share_of_exact_exchange": 0.186, "orbitals_of_the_edges_r2scan": {"valence": {"O 2p": 0.887, "Ag 4d": 0.112}, "conduction": {"Ta 5d": 0.979, "Ag 4d": 0.02}}, "gap_eV": {"r²SCAN": 2.52, "HSE06": 3.472, "dielectric-dependent hybrid": 3.67, "that hybrid with spin–orbit coupling": 3.52}, "structure_before_relaxing_A": {"symbols": ["O", "O", "O", "O", "O", "O", "O", "O", "O", "O", "O", "O", "Ta", "Ta", "Ta", "Ta", "K", "Ag", "K", "Ag"], "cell": [[5.751, 0.0, 0.0], [0.0, 5.751, 0.0], [0.0, 0.0, 7.789944]], "positions": [[1.293975, 1.581525, -0.194743], [4.169475, 1.293975, 0.194743], [1.581525, 4.457025, -0.194743], [4.457025, 4.169475, 0.194743], [0.287558, 0.0, 1.947486], [2.587942, 2.8755, 1.947486], [1.293975, 1.581525, 4.089715], [4.169475, 1.293975, 3.700229], [1.581525, 4.457025, 4.089715], [4.457025, 4.169475, 3.700229], [-0.287558, 0.0, 5.842458], [3.163058, 2.8755, 5.842458], [0.0, 0.0, 0.0], [2.8755, 2.8755, 0.0], [0.0, 0.0, 3.894972], [2.8755, 2.8755, 3.894972], [2.8755, 0.0, 1.947486], [0.0, 2.8755, 1.947486], [2.8755, 0.0, 5.842458], [0.0, 2.8755, 5.842458]]}, "structure_after_relaxing_A": {"symbols": ["O", "O", "O", "O", "O", "O", "O", "O", "O", "O", "O", "O", "Ta", "Ta", "Ta", "Ta", "K", "Ag", "K", "Ag"], "cell": [[5.751, 0.0, 0.0], [0.0, 5.751, 0.0], [0.0, 0.0, 7.876381]], "positions": [[1.436689, 1.438836, 7.874073], [4.31455, 1.439006, 0.001647], [1.43645, 4.311994, 7.874735], [4.314311, 4.312164, 0.002309], [0.002628, 0.000603, 1.969095], [2.87216, 2.875077, 1.969095], [1.436689, 1.438836, 3.940499], [4.31455, 1.439006, 3.936544], [1.43645, 4.311994, 3.939837], [4.314311, 4.312164, 3.935882], [5.748372, -0.000603, 5.907286], [2.87884, 2.875923, 5.907286], [0.0, 0.0, 0.0], [2.8755, 2.8755, 0.0], [0.0, 0.0, 3.938191], [2.8755, 2.8755, 3.938191], [2.875211, -1.3e-05, 1.969095], [-0.0012, 2.875472, 1.969095], [2.875789, 1.3e-05, 5.907286], [0.0012, 2.875528, 5.907286]]}}, {"material": "LaAl₀.₅In₀.₅O₃", "is_an_ordered_model_of_an_alloy": true, "strains_along_the_cell_vectors_in_the_plane_percent": [2.68, 2.68], "principal_strains_in_the_plane_percent": [2.68, 2.68], "strain_along_the_growth_percent": -1.86, "mean_bonds_A": {"In–O": 2.176, "Al–O": 1.949}, "mean_B_O_B_angles_degrees": {"in the plane": 154.1, "across the plane": 149.6}, "electronic_permittivity_r2scan": 4.4, "share_of_exact_exchange": 0.227, "orbitals_of_the_edges_r2scan": {"valence": {"O 2p": 0.951, "In 4d": 0.011, "La 5p": 0.025, "La 5d": 0.008}, "conduction": {"O 2s": 0.247, "O 2p": 0.146, "In 5s": 0.27, "Al 3s": 0.073, "La 5s": 0.02, "La 6s": 0.183, "La 5d": 0.011, "La 4f": 0.048}}, "gap_eV": {"r²SCAN": 4.476, "HSE06": 5.408, "dielectric-dependent hybrid": 5.926, "that hybrid with spin–orbit coupling": 5.924}, "structure_before_relaxing_A": {"symbols": ["O", "O", "O", "O", "O", "O", "O", "O", "O", "O", "O", "O", "In", "Al", "Al", "In", "La", "La", "La", "La"], "cell": [[5.751, 0.0, 0.0], [0.0, 5.751, 0.0], [0.0, 0.0, 7.796386]], "positions": [[1.293975, 1.581525, -0.19491], [4.169475, 1.293975, 0.19491], [1.581525, 4.457025, -0.19491], [4.457025, 4.169475, 0.19491], [0.28755, 0.0, 1.949097], [2.58795, 2.8755, 1.949097], [1.293975, 1.581525, 4.093103], [4.169475, 1.293975, 3.703283], [1.581525, 4.457025, 4.093103], [4.457025, 4.169475, 3.703283], [-0.28755, 0.0, 5.84729], [3.16305, 2.8755, 5.84729], [0.0, 0.0, 0.0], [2.8755, 2.8755, 0.0], [0.0, 0.0, 3.898193], [2.8755, 2.8755, 3.898193], [2.8755, 0.0, 1.949097], [0.0, 2.8755, 1.949097], [2.8755, 0.0, 5.84729], [0.0, 2.8755, 5.84729]]}, "structure_after_relaxing_A": {"symbols": ["O", "O", "O", "O", "O", "O", "O", "O", "O", "O", "O", "O", "In", "Al", "Al", "In", "La", "La", "La", "La"], "cell": [[5.751, 0.0, 0.0], [0.0, 5.751, 0.0], [-0.003662, 0.0, 7.773796]], "positions": [[1.314872, 1.726484, 7.429354], [4.014207, 1.296565, 0.371624], [1.73313, 4.454435, 7.402172], [4.432465, 4.024516, 0.344442], [0.504521, 0.145414, 2.062679], [2.369148, 3.020914, 1.824219], [1.136876, 1.578935, 4.258522], [4.192203, 1.149016, 3.542456], [1.555134, 4.601984, 4.231341], [4.610461, 4.172065, 3.515274], [5.242817, -0.145414, 5.711117], [3.37819, 2.730086, 5.949577], [-0.0, -0.0, 0.0], [2.8755, 2.8755, 0.0], [-0.001831, -0.0, 3.886898], [2.873669, 2.8755, 3.886898], [2.917095, -0.215683, 1.939374], [-0.043426, 2.659817, 1.947524], [2.830243, 0.215683, 5.834422], [0.039764, 3.091183, 5.826272]]}}], "superlattice": {"thicknesses_A": {"K₀.₅Ag₀.₅TaO₃": 21.7, "LaAl₀.₅In₀.₅O₃": 25.3}, "atoms_held": [1, 3, 6, 8, 11, 14, 17, 20, 23, 26, 29, 31, 34, 36, 39, 42, 45, 48, 51, 53, 56, 59, 63, 66, 70, 73, 76, 79, 82, 85, 89, 92, 95, 98, 102, 105, 108, 111, 115, 118], "structure_before_relaxing_A": {"symbols": ["O", "O", "O", "O", "O", "O", "O", "O", "O", "O", "O", "O", "O", "O", "O", "O", "O", "O", "O", "O", "O", "O", "O", "O", "O", "O", "O", "O", "O", "O", "O", "O", "O", "Ta", "Ta", "Ta", "Ta", "Ta", "Ta", "Ta", "Ta", "Ta", "Ta", "Ta", "K", "K", "K", "Ag", "Ag", "Ag", "K", "K", "Ag", "Ag", "Ag", "O", "O", "O", "O", "O", "O", "O", "O", "O", "O", "O", "O", "O", "O", "O", "O", "O", "O", "O", "O", "O", "O", "O", "O", "O", "O", "O", "O", "O", "O", "O", "O", "O", "O", "O", "O", "O", "O", "O", "In", "In", "In", "Al", "Al", "Al", "Al", "Al", "Al", "Al", "In", "In", "In", "La", "La", "La", "La", "La", "La", "La", "La", "La", "La", "La", "La", "La"], "cell": [[5.751, 0.0, 0.0], [0.0, 5.751, 0.0], [-0.011901, 0.0, 46.924885]], "positions": [[1.424788, 1.438836, 46.922577], [1.436689, 1.438836, 7.874073], [1.436689, 1.438836, 15.750454], [4.31455, 1.439006, 7.878028], [4.31455, 1.439006, 15.754409], [1.424549, 4.311994, 46.923239], [1.43645, 4.311994, 7.874735], [1.43645, 4.311994, 15.751116], [4.314311, 4.312164, 7.87869], [4.314311, 4.312164, 15.755071], [0.002628, 0.000603, 1.969095], [0.002628, 0.000603, 9.845476], [0.002628, 0.000603, 17.721857], [2.87216, 2.875077, 1.969095], [2.87216, 2.875077, 9.845476], [2.87216, 2.875077, 17.721857], [1.436689, 1.438836, 3.940499], [1.436689, 1.438836, 11.81688], [1.436689, 1.438836, 19.693261], [4.31455, 1.439006, 3.936544], [4.31455, 1.439006, 11.812925], [4.31455, 1.439006, 19.689306], [1.43645, 4.311994, 3.939837], [1.43645, 4.311994, 11.816218], [1.43645, 4.311994, 19.692599], [4.314311, 4.312164, 3.935882], [4.314311, 4.312164, 11.812263], [4.314311, 4.312164, 19.688644], [5.748372, 5.750397, 5.907286], [-0.002628, 5.750397, 13.783667], [2.87884, 2.875923, 5.907286], [2.87884, 2.875923, 13.783667], [2.87884, 2.875923, 21.660048], [0.0, -0.0, -0.0], [0.0, -0.0, 7.876381], [0.0, -0.0, 15.752762], [2.8755, 2.8755, 7.876381], [2.8755, 2.8755, 15.752762], [0.0, -0.0, 3.938191], [0.0, -0.0, 11.814572], [0.0, -0.0, 19.690953], [2.8755, 2.8755, 3.938191], [2.8755, 2.8755, 11.814572], [2.8755, 2.8755, 19.690953], [2.875211, 5.750987, 1.969095], [2.875211, 5.750987, 9.845476], [2.875211, 5.750987, 17.721857], [5.7498, 2.875472, 1.969095], [-0.0012, 2.875472, 9.845476], [-0.0012, 2.875472, 17.721857], [2.875789, 1.3e-05, 5.907286], [2.875789, 1.3e-05, 13.783667], [0.0012, 2.875528, 5.907286], [0.0012, 2.875528, 13.783667], [0.0012, 2.875528, 21.660048], [1.317619, 1.726484, 23.259055], [1.313957, 1.726484, 31.032851], [1.310295, 1.726484, 38.806647], [4.013292, 1.296565, 23.975121], [4.00963, 1.296565, 31.748917], [4.005968, 1.296565, 39.522713], [4.014207, 1.296565, 0.371624], [1.735877, 4.454435, 23.231873], [1.732215, 4.454435, 31.005669], [1.728553, 4.454435, 38.779465], [4.43155, 4.024516, 23.947939], [4.427888, 4.024516, 31.721735], [4.424226, 4.024516, 39.495531], [4.432465, 4.024516, 0.344442], [0.503606, 0.145414, 25.666176], [0.499944, 0.145414, 33.439972], [0.496282, 0.145414, 41.213768], [2.368233, 3.020914, 25.427716], [2.364571, 3.020914, 33.201512], [2.360909, 3.020914, 40.975308], [1.135961, 1.578935, 27.862019], [1.132299, 1.578935, 35.635815], [1.128637, 1.578935, 43.409611], [4.191288, 1.149016, 27.145953], [4.187626, 1.149016, 34.919749], [4.183964, 1.149016, 42.693545], [1.554219, 4.601984, 27.834838], [1.550557, 4.601984, 35.608634], [1.546895, 4.601984, 43.38243], [4.609546, 4.172065, 27.118771], [4.605884, 4.172065, 34.892567], [4.602222, 4.172065, 42.666363], [5.245564, 5.605586, 21.540818], [5.241902, 5.605586, 29.314614], [5.23824, 5.605586, 37.08841], [5.234578, 5.605586, 44.862206], [3.377275, 2.730086, 29.553074], [3.373613, 2.730086, 37.32687], [3.369951, 2.730086, 45.100666], [-0.000915, 0.0, 23.603497], [-0.004577, 0.0, 31.377293], [-0.008239, 0.0, 39.151089], [2.874585, 2.8755, 23.603497], [2.870923, 2.8755, 31.377293], [2.867261, 2.8755, 39.151089], [2.8755, 2.8755, -0.0], [-0.002746, 0.0, 27.490395], [-0.006408, 0.0, 35.264191], [-0.01007, 0.0, 43.037987], [2.872754, 2.8755, 27.490395], [2.869092, 2.8755, 35.264191], [2.86543, 2.8755, 43.037987], [2.91618, 5.535317, 25.542871], [2.912518, 5.535317, 33.316667], [2.908856, 5.535317, 41.090463], [5.706659, 2.659817, 25.551021], [5.702997, 2.659817, 33.324817], [5.699335, 2.659817, 41.098613], [2.83299, 0.215683, 21.664123], [2.829328, 0.215683, 29.437919], [2.825666, 0.215683, 37.211715], [2.822004, 0.215683, 44.985511], [0.038849, 3.091183, 29.429769], [0.035187, 3.091183, 37.203565], [0.031525, 3.091183, 44.977361]]}, "structure_after_relaxing_A": {"symbols": ["O", "O", "O", "O", "O", "O", "O", "O", "O", "O", "O", "O", "O", "O", "O", "O", "O", "O", "O", "O", "O", "O", "O", "O", "O", "O", "O", "O", "O", "O", "O", "O", "O", "Ta", "Ta", "Ta", "Ta", "Ta", "Ta", "Ta", "Ta", "Ta", "Ta", "Ta", "K", "K", "K", "Ag", "Ag", "Ag", "K", "K", "Ag", "Ag", "Ag", "O", "O", "O", "O", "O", "O", "O", "O", "O", "O", "O", "O", "O", "O", "O", "O", "O", "O", "O", "O", "O", "O", "O", "O", "O", "O", "O", "O", "O", "O", "O", "O", "O", "O", "O", "O", "O", "O", "O", "In", "In", "In", "Al", "Al", "Al", "Al", "Al", "Al", "Al", "In", "In", "In", "La", "La", "La", "La", "La", "La", "La", "La", "La", "La", "La", "La", "La"], "cell": [[5.751, 0.0, 0.0], [0.0, 5.751, 0.0], [-0.011901, 0.0, 46.924885]], "positions": [[1.405988, 1.384947, 46.653909], [1.436689, 1.438836, 7.874073], [1.423924, 1.435124, 15.702401], [4.31455, 1.439006, 7.878028], [4.327031, 1.436122, 15.797994], [1.435085, 4.329308, 46.656445], [1.43645, 4.311994, 7.874735], [1.445785, 4.313017, 15.70286], [4.314311, 4.312164, 7.87869], [4.291136, 4.300529, 15.803848], [0.112904, -0.037436, 1.967719], [0.002628, 0.000603, 9.845476], [0.129573, -0.041931, 17.709449], [2.724167, 2.895877, 1.913466], [2.87216, 2.875077, 9.845476], [2.694226, 2.848692, 17.730978], [1.420226, 1.423516, 3.961653], [1.436689, 1.438836, 11.81688], [1.467649, 1.41067, 19.892364], [4.30884, 1.456058, 3.858985], [4.31455, 1.439006, 11.812925], [4.298322, 1.379233, 19.573639], [1.421972, 4.335333, 3.984962], [1.43645, 4.311994, 11.816218], [1.60733, 4.418607, 19.880916], [4.302015, 4.31216, 3.873328], [4.314311, 4.312164, 11.812263], [4.384141, 4.26318, 19.463852], [5.709918, 5.757385, 5.910789], [-0.002628, 5.750397, 13.783667], [2.885277, 2.873438, 5.887939], [2.87884, 2.875923, 13.783667], [3.21997, 2.844117, 21.62884], [-0.03722, 0.050254, 0.062502], [0.0, 0.0, 7.876381], [0.009456, 0.163508, 15.740532], [2.8755, 2.8755, 7.876381], [2.859363, 3.019827, 15.763539], [0.139879, 0.00729, 3.964468], [0.0, 0.0, 11.814572], [0.011239, 0.154415, 19.667682], [3.021504, 2.887562, 3.852222], [2.8755, 2.8755, 11.814572], [2.950042, 3.051305, 19.714944], [2.89929, 5.782754, 1.960149], [2.875211, 5.750987, 9.845476], [2.873984, 5.837083, 17.689148], [5.916931, 2.916133, 1.974668], [-0.0012, 2.875472, 9.845476], [0.035905, 3.046243, 17.65888], [2.922262, 0.004984, 5.900934], [2.875789, 1.3e-05, 13.783667], [0.096054, 2.878098, 5.922741], [0.0012, 2.875528, 13.783667], [-0.016444, 2.951753, 21.885996], [1.395028, 1.685634, 23.249613], [1.313957, 1.726484, 31.032851], [1.305111, 1.729243, 38.828597], [4.022393, 1.284691, 23.844774], [4.00963, 1.296565, 31.748917], [3.998749, 1.296236, 39.558072], [4.390674, 1.483548, 0.087961], [1.858665, 4.55364, 23.332142], [1.732215, 4.454435, 31.005669], [1.73061, 4.458786, 38.800357], [4.389632, 4.056668, 23.976753], [4.427888, 4.024516, 31.721735], [4.420159, 4.022817, 39.53355], [4.302119, 4.356547, 0.048425], [0.494204, 0.150148, 25.656962], [0.499944, 0.145414, 33.439972], [0.46169, 0.134091, 41.248924], [2.372382, 2.978889, 25.423841], [2.364571, 3.020914, 33.201512], [2.362771, 3.020661, 41.012419], [1.152692, 1.571164, 27.862293], [1.132299, 1.578935, 35.635815], [1.064757, 1.619885, 43.416471], [4.211451, 1.156308, 27.131796], [4.187626, 1.149016, 34.919749], [4.132321, 1.091546, 42.813058], [1.572188, 4.606879, 27.821578], [1.550557, 4.601984, 35.608634], [1.600396, 4.654886, 43.39943], [4.629645, 4.159892, 27.106518], [4.605884, 4.172065, 34.892567], [4.640501, 4.126696, 42.808318], [5.37924, 5.597353, 21.525172], [5.246474, 5.602556, 29.308793], [5.23824, 5.605586, 37.08841], [5.385457, 5.66895, 44.963315], [3.381581, 2.728571, 29.551269], [3.373613, 2.730086, 37.32687], [3.214377, 2.786824, 45.155739], [0.043121, -0.066032, 23.598254], [-0.004577, 0.0, 31.377293], [-0.015205, -4e-05, 39.166866], [2.851955, 2.918718, 23.588223], [2.870923, 2.8755, 31.377293], [2.865551, 2.874149, 39.169813], [2.969517, 2.982167, 0.074349], [0.004758, 0.000531, 27.48145], [-0.006408, 0.0, 35.264191], [0.015839, -0.013105, 43.093249], [2.884763, 2.873488, 27.482492], [2.869092, 2.8755, 35.264191], [2.832448, 2.853473, 43.085875], [2.926383, 5.537792, 25.544671], [2.912518, 5.535317, 33.316667], [2.896522, 5.525092, 41.133122], [5.710838, 2.645238, 25.487619], [5.702997, 2.659817, 33.324817], [5.690354, 2.65224, 41.153896], [2.891592, 0.261025, 21.800566], [2.829432, 0.216759, 29.434514], [2.825666, 0.215683, 37.211715], [2.859473, 0.111659, 45.065131], [0.043505, 3.088671, 29.407653], [0.035187, 3.091183, 37.203565], [-0.024897, 2.989345, 45.099185]]}}, "run_times": ["r²SCAN relaxation of a strained layer in the DFT code, 4 runs (20 atoms): 47 to 93 s each on 16 vCPUs (Intel Xeon).", "r²SCAN bands and permittivity of a strained layer in the DFT code, 2 runs (20 atoms): 150 to 155 s each on 16 vCPUs (Intel Xeon).", "r²SCAN, HSE06, dielectric-dependent hybrid and spin–orbit levels of a strained layer in the DFT code, 2 runs (20 atoms): 202 to 256 s each on 16 vCPUs (Intel Xeon).", "r²SCAN relaxation of the superlattice (120 atoms): 419 s on 16 vCPUs (Intel Xeon)."]}